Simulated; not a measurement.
{"formula": "Ho2Cu2In", "space_group": "P4/mbm", "property": "orbital make-up of the electronic states", "method": {"name": "r²SCAN, with Löwdin's projections of the states", "program": "our DFT code", "known_error": "In our tests on 61 crystals, our DFT code and VASP agreed within 0.05 eV on a centre and 1 point on a share nine times in ten, but another choice of orbitals often changes a share by 10 to 60% of itself, and typically moves a centre by 0.1 eV, or by 0.3 for an early metal's d and 0.7 for a metal's p."}, "notes": ["Our DFT code projects the states on free atoms' orbitals, made orthogonal by Löwdin's method, and our own script averages over energy, so counts and shares are approximate.", "A shell's centre is the mean energy of the middle 80% of its filled states, over all its element's atoms, and its marks are the means around their 10% and 90% points. Its count includes its share of the bonds, so a formally empty shell has one too.", "Energies are from the Fermi level, and states are counted down to −12 eV, or −17 for Ho 5d, In 5s and In 5p. A shell may have gaps between its marks, so its centre is a mean and needn't be a level. Weight in a distant band can pull a mark far out, and the centre too.", "Densities of states are of both spins, and are converged to about 5%, except beside narrow peaks and in dips. Those at the Fermi level are averaged over about 0.1 eV, so beside a steep edge they take in its tail.", "The rest of the states lies in shells that aren't named, such as most elements' outer s, or in no orbital, as between the atoms. Most metals' empty p shells aren't projected on, so their neighbours' counts and shares take in part of that weight.", "The d shell of Ho is wide enough to take in part of the neighbours' states, so its weight in the filled states and at the Fermi level can be too high.", "These states are calculated without spin–orbit coupling, which would split In 5p.", "The remaining notes are on the crystal's structure and ground state.", "Ho is calculated as trivalent, with its 4f electrons held in the core, so their moment and levels are left out. Its PAW file is pslibrary's, regenerated with an added f projector that was set by agreement with VASP."], "values": {"filled_shells": {"Ho 5d": {"electrons_per_atom": 2.2, "centre_eV": -2.19, "lower_mark_eV": -5.0, "upper_mark_eV": -0.2}, "Cu 3d": {"electrons_per_atom": 9.7, "centre_eV": -3.41, "lower_mark_eV": -3.9, "upper_mark_eV": -2.8}, "In 5s": {"electrons_per_atom": 1.2, "centre_eV": -5.81, "lower_mark_eV": -7.4, "upper_mark_eV": -2.4}, "In 5p": {"electrons_per_atom": 2.5, "centre_eV": -2.2, "lower_mark_eV": -5.0, "upper_mark_eV": -0.4}}, "states_at_the_fermi_level_per_eV_per_atom": 0.75, "mean_states_per_eV_per_atom_in_ranges_from_the_fermi_level": {"−1.5 to 0 eV": 0.54, "−0.3 to 0 eV": 0.69, "0 to 0.3 eV": 0.63, "0 to 1.5 eV": 0.58}, "shares_at_the_fermi_level_percent": {"Ho 5d": 60, "In 5p": 14, "Cu 3d": 5, "In 5s": 1, "the rest": 21}, "states_at_the_fermi_level_per_eV_per_atom_of_its_element": {"Ho 5d": 1.13, "Cu 3d": 0.096, "In 5s": 0.022, "In 5p": 0.53}}, "structure": {"cell": {"a": 7.451, "c": 3.692}, "sites": [["Ho", "4g", 0.1721, 0.6721, 0], ["Cu", "4h", 0.3799, 0.8799, 0.5], ["In", "2b", 0, 0, 0.5]], "relaxed_in": "r²SCAN", "starting_structure": "a calculated one from the Open Quantum Materials Database"}, "ground_state": {"method": "r²SCAN", "program": "our DFT code", "energy_above_hull_meV_per_atom": 0, "magnetic_order_without_4f_moments": "none"}, "notes_on_the_results": {"notes": ["Within 1.5 eV of the Fermi level the density of states, per eV and atom and averaged over about 0.1 eV, is highest (0.75) at the Fermi level. Within 1.5 eV of the Fermi level it is lowest (0.37) at −1.30 eV."]}, "run_times": {"this_property": ["Our DFT code, r²SCAN single point with density of states (10 atoms, 250 k-points, 1,458-point k-mesh for the density of states): 20 s on 16 vCPUs (AMD EPYC)."]}}